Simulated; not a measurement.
{"formula": "K2AgAsBr6", "space_group": "R-3", "property": "refractive index and optical absorption", "method": {"name": "r²SCAN+rVV10 by independent particles, moved to HSE06's gap, without excitons, local fields, phonons or spin–orbit coupling", "program": "dft", "known_error": "In our tests on 54 crystals with direct gaps over 1.2 eV, it missed the refractive index measured below the gap by 3% on average, while Abbe numbers were about a quarter too high, and absorption near the edge was often only half the measured."}, "notes": ["The onsets share the error of HSE06's gap. In our tests on 80 compounds of Cu or Ag, HSE06 missed the measured gap by 0.35 eV on average, and was usually too narrow.", "Coordinates of k are in the reciprocal axes of the conventional cell.", "The remaining notes are on the crystal's structure and ground state.", "r²SCAN+rVV10 puts Cu's and Ag's filled d levels too high, so such a compound's gap is typically 1 to 2 eV too narrow, and can close."], "caution": "Some of these results are doubtful; see the notes after them.", "values": {"refractive_index_at_long_wavelengths": 2.32, "electronic_permittivity": 5.37, "refractive_index_at_589_nm": 2.6, "refractive_index_at_589_nm_by_polarisation": {"across c": 2.59, "along c": 2.63}, "birefringence_at_long_wavelengths": 0.0, "birefringence_at_589_nm": 0.038, "abbe_number": null, "onset_of_direct_absorption_at_1_per_μm_eV": 2.85, "onset_above_band_gap_eV": 0.94, "onset_of_direct_absorption_at_10_per_μm_eV": 2.86, "direct_absorption_at_589_nm_per_μm": 0, "efficiency_of_an_ideal_solar_cell_0.5_μm_thick_by_direct_absorption_percent": 3.9}, "structure": {"cell": {"a": 7.643, "c": 17.87}, "sites": [["K", "6c", 0, 0, 0.2491], ["Ag", "3a", 0, 0, 0], ["As", "3b", 0, 0, 0.5], ["Br", "18f", 0.0133, 0.4352, 0.2505]], "relaxed_in": "r²SCAN+rVV10", "starting_structure": "a calculated one from the Alexandria database"}, "ground_state": {"method": "r²SCAN+rVV10", "program": "dft", "energy_above_hull_meV_per_atom": 15, "magnetic_order": "none"}, "notes_on_the_results": {"notes": ["Every transition is moved up by 0.55 eV, which makes the least direct gap 2.85 eV, as in HSE06. The band gap in HSE06 is 1.91 eV, and without phonons nothing is absorbed between the two.", "The transition across r²SCAN+rVV10's least direct gap, at a point near k = (0.11, 0.17, 1.44), is allowed: its Kane energy 2|p|²/m is 1.96 eV, as a mean over polarisations (0.35 across c and 5.2 along c).", "Up to 10 eV, the mean ε₂, smoothed by 0.1 eV, has peaks of 6.8 at 3.0 eV, 11 at 3.8 eV and 5.1 at 9.0 eV.", "The mean index rises by 0.3657 from 656 to 486 nm, for an Abbe number of 4.4, which doesn't count, since with phonons the crystal would absorb some of that light across its indirect gap.", "Sunlight (AM1.5G) offers 16.8 mA/cm² above the band gap of 1.91 eV, of which a film 500 nm thick on a mirror, with no reflection at its front, absorbs 2.7 by direct transitions. With only the radiative loss of a perfect absorber with that gap, a film's efficiency would be 3.9%. With so indirect a gap a real film also absorbs with a phonon's help, as silicon does, and could be far more efficient.", "The remaining notes are on the crystal's structure and ground state.", "The crystal's relaxation began in space group R3 with 10 atoms in the primitive cell, and ended within 0.03 Å of the higher symmetry of space group R-3."]}, "run_times": {"this_property": ["HSE06 single point with band energies (10 atoms, 4×4×4 k-mesh, bands at 2 k-points): 59 s on 16 vCPUs (Intel Xeon).", "r²SCAN+rVV10 single point with independent-particle optics (10 atoms, 4×4×4 k-mesh, 101 bands, k·p interpolation between the k-points): 54 s on 4 vCPUs (Intel Xeon).", "r²SCAN+rVV10 single point with independent-particle optics (10 atoms, 4×4×4 k-mesh, 1 k-point for the optics, 20 empty bands): 45 s on 4 vCPUs (Intel Xeon).", "Together these used 22 vCPU-minutes."]}}